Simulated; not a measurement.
{"film": "amorphous In–Zn oxide (In:Zn = 1:2)", "defect": "one added H", "method": "Plane-wave PAW DFT in VASP 6.6.1, with the potentials In_d, Ga_d_GW, Zn, O and H, at 450 eV, in a periodic amorphous cell of about 72 metal atoms, made self-consistent at the one k-point (¼, ¼, ¼). Each run begins with a rough one in PBEsol, which in a charged cell gives a BRMIX warning, as it starts from neutral atoms. Every run is a single point at a structure that r²SCAN relaxed in our DFT code, in a cell that a learned potential had quenched. A defect's structure is a minimum from a search about one site. It needn't be the lowest there, nor its charge the stable one. The cell has one defect for about 100 O, and a uniform background cancels any charge. Its O are matched to the perfect film's by the least movement, which also names any vacant site, and a distance from the defect is from the nearest of that site and its H. r²SCAN and LAK are meta-GGAs, and HSE06 is a screened hybrid. A shift is a core electron's binding energy, as XPS sees it, less its element's mean in the perfect cell. An initial-state shift has no hole, and is that of the depth of r²SCAN's 1s level, for the metals too. A shift with the hole comes from the cost in total energy of taking an electron from one atom's O 1s, In 3d, Ga 2p or Zn 2p shell and out of the cell, while the valence electrons relax, without spin, and the atoms and the other core electrons are held. That cost less the 1s level's depth is set against its mean over eight O, or two atoms of that metal, drawn at random from the perfect cell, and the difference is added to the initial-state shift. A defect's cell is aligned with the perfect one on the levels of the half of the atoms that lie furthest from the defect. The atoms described are any hydroxyl's O, the nearest metal to any H on metal and, where electrons are trapped, the nearby metal or pair of metals whose spheres gain most s electrons in r²SCAN. Beside an H, those must also match the metals that hold the electrons in our DFT code. If that leaves no O or no metal, the most changed one is added, which is that within 4 Å whose 1s level the defect moves most, up or down. In, Ga and Zn count as bonded to O within 2.65, 2.35 and 2.5 Å, and to H within 2.45, 2.2 and 2.25, and H to O within 1.3.", "film's_making": "The film is modelled by 7 cubic, periodic and stoichiometric cells of 156 atoms, with no surface and no hydrogen of their own. A learned potential cooled each from a melt, at 10 K/ps from 1,900 to 700 K, at no pressure. 1 more of this film's cells was dropped for beginning to crystallise. r²SCAN relaxed the cells to zero pressure, though a cube keeps a shear stress of about 1 GPa, and aged them: it put a vacancy (neutral, and +2) or a proton at each O, or a hydride beside each metal atom, relaxed, undid that and relaxed again, and kept any form that was over 0.04 eV lower with no O–O or metal–metal bond. A wider search can still find lower ones. A sputtered or ALD film isn't made so, and its structure may differ.", "known_errors": "An initial-state shift can have the wrong sign beside a defect: in our first 450 or so defects, r²SCAN's hole added 0.4 to 1.0 eV at a hydroxyl, and took 0.3 to 1.0 eV from a metal with trapped electrons, 0.2 ± 0.1 from a hydride's metal and 0.1 ± 0.2 from an O beside a vacancy. Beside a charged defect that was alone, with no free carriers, the shifts would be roughly 0.2 eV higher for each positive charge and lower for each negative one, which can be 100% of them, and that isn't added. The few drawn atoms leave the zero of the shifts with a hole unsure by about 0.04 eV, or 8% of a shift of 0.5 eV. In five defects' cells, a cutoff of 600 eV or four k-points moved r²SCAN's shifts by at most 0.01 eV, or 2% of their mean size. Between gases, such shifts were within about 5% of those of PySCF with all electrons, though each metal had only two or three gases. No larger cell was tried, and no second code has repeated a film.", "lab_check": "Against hydroxyls' measured O 1s shifts in eight crystalline hydroxides and oxyhydroxides, r²SCAN's were 14% (0.16 eV) off on average, mostly too small, which passes our bar of 25%. LAK's and HSE06's were 12% off. In amorphous InGaZnO₄, ZnGa₂O₄ and ZnAl₂O₄, seven separations of O 1s from a metal's line, less the same in that metal's own oxide, were 92% (0.23 eV) off in r²SCAN, which misses that bar, though the sources themselves scatter by 0.1 to 0.3 eV. The shifts of metal–metal bonds in GaSe and InSe had the right sign and were 33% too small, but are too few for a test. No shift at a vacancy or a hydride was checked.", "series": "XPS shifts: added H atoms in amorphous In–Zn oxide (In:Zn = 1:2)", "cell": {"name": "cell 4, site 102", "atoms_with_no_defect": "In24 Zn48 O84", "side_Å": 12.48, "film's_density_g/cm³": 6.17}, "charge": "−1", "hydrogen_is": "a hydroxyl", "atoms_within_4_Å_of_the_defect_or_described_below,_by_their_numbers_in_this_cell,_xyz_in_Å": "H 156: 0.00 0.00 0.00; O 107: -0.11 0.92 0.30; O 135: -0.16 -2.22 0.18; Zn 31: 1.82 1.21 1.15; Zn 44: 0.29 2.22 -1.11; In 23: -2.30 0.63 1.28; O 133: 2.56 -0.67 0.82; In 18: -1.53 -1.91 -1.52; O 112: -0.46 -0.68 -2.80; O 123: -2.75 -1.05 -0.04; O 87: -1.11 -0.34 2.70; Zn 53: -0.26 -1.96 2.19; In 5: 1.90 -2.46 -0.28; O 155: 1.69 1.53 -2.27; Zn 65: 1.60 -0.27 -2.79; Zn 54: -1.44 1.00 -3.20; O 103: -1.32 2.63 -2.16; O 83: 2.12 -2.01 -2.28; O 129: 0.62 3.07 2.05; O 102: 1.96 0.88 3.10; In 16: -0.13 1.44 3.58; O 104: -3.62 1.50 -0.14; O 73: 3.02 2.54 0.20; Zn 40: 1.62 -3.35 2.87", "about_this_form": ["In r²SCAN this form's highest filled level lies over the conduction edge or within 0.3 eV of it, so in a larger cell the band may take its electrons.", "Its H is bonded as at charge +1, and metals nearby trap the two further electrons. Except in Ga-rich films with no In, such forms nearly always lie over their site's form at +1 in HSE06, even with the Fermi level at the conduction edge.", "The film doesn't go back once this defect is undone, so its changes include a lasting rearrangement."], "atoms": [{"line": "O 1s of atom 107", "is": "a hydroxyl's O", "neighbours_(and_how_many_O_each_metal_has)": "Zn at 1.97 Å (4 O), Zn at 2.13 Å (5 O), In at 2.41 Å (6 O); H at 0.972 Å", "from_the_defect_Å": 0.97, "in_the_perfect_film": "Zn at 1.92 Å (4 O), Zn at 1.93 Å (4 O), In at 2.08 Å (6 O)", "moved_from_there_Å": 0.28, "initial-state_shift_in_r²SCAN_eV": 1.22, "of_which_the_change_from_the_perfect_film_eV": 1.75, "shift_with_the_hole_eV": {"r²SCAN": 2.02, "LAK": 2.18, "HSE06": 2.05}}, {"line": "Zn 2p of atom 40", "is": "a metal with a share of the trapped electrons", "neighbours": "O at 1.92 and 1.99 Å; nearest metal Zn at 2.43 Å", "from_the_defect_Å": 4.69, "in_the_perfect_film": "O at 1.91, 1.91 and 1.93 Å; nearest metal Zn at 2.77 Å", "moved_from_there_Å": 0.13, "s_electrons_gained_in_r²SCAN": 0.11, "initial-state_shift_in_r²SCAN_eV": 1.24, "of_which_the_change_from_the_perfect_film_eV": 0.48, "shift_with_the_hole_eV": {"r²SCAN": 0.38, "LAK": 0.35, "HSE06": 0.32}}, {"line": "Zn 2p of atom 53", "is": "a metal with a share of the trapped electrons", "neighbours": "O at 1.90, 2.03 and 2.09 Å; nearest metal Zn at 2.43 Å", "from_the_defect_Å": 2.95, "in_the_perfect_film": "O at 1.92, 1.97, 2.00 and 2.07 Å; nearest metal Zn at 2.89 Å", "moved_from_there_Å": 0.5, "s_electrons_gained_in_r²SCAN": 0.07, "initial-state_shift_in_r²SCAN_eV": 0.64, "of_which_the_change_from_the_perfect_film_eV": 0.35, "shift_with_the_hole_eV": {"r²SCAN": -0.02, "LAK": -0.08, "HSE06": -0.06}}], "other_atoms_within_4_Å": {"columns": "the atom (and its neighbours), its distance from the defect in Å, its initial-state shift in r²SCAN, and the change in that from the perfect film, in eV", "rows": ["O 135 (In3Zn) 2.23 0.16 -0.08", "Zn 31 (5 O, was 4 O) 2.47 0.24 0.12", "Zn 44 (4 O) 2.50 -0.16 0.07", "In 23 (6 O) 2.70 0.00 0.30", "O 133 (In2Zn2) 2.77 -0.23 -0.11", "In 18 (5 O) 2.88 0.15 -0.12", "O 112 (InZn3) 2.92 0.12 0.02", "O 123 (In2Zn2) 2.94 0.07 0.14", "O 87 (In2Zn, was In2Zn2) 2.94 -0.38 -0.46", "In 5 (5 O) 3.12 -0.10 -0.12", "O 155 (Zn4) 3.22 -0.43 -0.59", "Zn 65 (4 O) 3.23 -0.28 -0.25", "Zn 54 (4 O) 3.65 -0.35 -0.17", "O 103 (InZn3) 3.65 -0.05 -0.47", "O 83 (InZn2) 3.70 -0.63 -0.05", "O 129 (In2Zn2, was InZn3) 3.75 -0.07 -0.37", "O 102 (InZn3, was Zn5) 3.77 0.02 -0.55", "In 16 (6 O, was 5 O) 3.86 0.07 -0.16", "O 104 (InZn3) 3.92 0.09 0.14", "O 73 (Zn4) 3.95 0.53 0.32"]}, "initial-state_shifts_in_r²SCAN_of_the_cell's_83_O_other_than_a_hydroxyl's": {"mean_change_from_the_perfect_film_of_the_12_within_4_Å_eV": -0.17, "greatest_eV": {"here": 0.58, "at_the_same_sites_in_the_perfect_film": 0.56}, "number_over_+0.8_eV": {"here": 0, "at_the_same_sites_in_the_perfect_film": 0}}, "rough_addition_to_the_shifts_beside_the_defect_if_it_were_alone,_with_no_background_or_free_carriers,_as_a_point_charge_in_the_film's_calculated_static_permittivity_eV": -0.2, "mean_seconds_for_one_hole_on_16_vCPUs,_with_the_last_two_starting_from_r²SCAN's_orbitals": {"the start in PBEsol": 199, "r²SCAN": 390, "LAK": 366, "HSE06": 1710}, "run_times": ["r²SCAN ground state, with core levels and field gradients, in VASP, 2 runs (156 to 157 atoms): 508 to 675 s each on 16 vCPUs (AMD EPYC, Intel Xeon).", "single points with a core hole in r²SCAN, then LAK, then HSE06, in VASP, 3 runs (157 atoms): 2,492 to 2,892 s each on 16 vCPUs (AMD EPYC, Intel Xeon).", "LAK ground state, with core levels and field gradients, in VASP (157 atoms): 858 s on 16 vCPUs (AMD EPYC).", "HSE06 ground state, with core levels and field gradients, in VASP (157 atoms): 1,622 s on 16 vCPUs (Intel Xeon)."]}